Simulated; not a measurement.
{"formula": "Sr5Mn5O13", "space_group": "P4/m", "property": "shifts of the vibrations at Γ with pressure", "method": {"name": "harmonic modes at Γ, from force constants by displacements in r²SCAN+U, in cells with 2% less and more volume, with the shape and atoms relaxed, in the same magnetic order", "program": "The DFT code, with our own scripts for the modes and their slopes", "known_error": "We haven't tested a magnet's slopes against measurement, but in 14 insulators without moments, half of 62 measured slopes, all under 10 cm⁻¹ per GPa, were met within 0.4."}, "notes": ["A Grüneisen parameter is −d ln ν/d ln V, and a slope is that times the frequency over the bulk modulus, both at zero pressure and 0 K.", "In our tests, two codes' Grüneisen parameters differed by up to 0.15 for lines above 170 cm⁻¹, and mostly by up to 0.4 for those from 90 to 150, and none under 90 was compared. For a line near 90 cm⁻¹ that pressure softens fast, they were −5.9 and −4.4.", "Polar modes are taken at their transverse frequencies.", "The magnetic order lowers the symmetry, and so splits some lines. Their means are given.", "The remaining notes are on the crystal's structure and ground state.", "In our tests on oxides, the gap in r²SCAN with a U missed measured ones by 0.5 eV on average, and was about as often too wide as too narrow.", "r²SCAN+U can choose the wrong magnetic order, or give one to a crystal that really has none."], "structure": {"cell": {"a": 8.622, "c": 3.812}, "sites": [["Sr", "1a", 0, 0, 0], ["Sr", "4j", 0.2177, 0.3846, 0], ["Mn", "1d", 0.5, 0.5, 0.5], ["Mn", "4k", 0.0985, 0.6942, 0.5], ["O", "1c", 0.5, 0.5, 0], ["O", "4j", 0.0877, 0.6677, 0], ["O", "4k", 0.0981, 0.2136, 0.5], ["O", "4k", 0.2901, 0.5728, 0.5]], "relaxed_in": "r²SCAN+U (U = 1.7 eV on Mn)", "starting_structure": "a measured one from the Crystallography Open Database"}, "values": {"highest_mode_slope_cm-1_per_GPa": 8.6, "highest_mode_gruneisen_parameter": 1.68, "least_gruneisen_parameter_of_modes_from_50_cm-1": 0.76, "modes": [{"frequency_cm-1": 94, "symmetry": "Au", "allowed_in": "infrared", "gruneisen_parameter": 2.7, "slope_cm-1_per_GPa": 1.9, "kinetic_energy_and_motion": "Sr 97%"}, {"frequency_cm-1": 101, "symmetry": "Ag", "allowed_in": "Raman", "gruneisen_parameter": 1.0, "slope_cm-1_per_GPa": 0.8, "kinetic_energy_and_motion": "Sr 76%, Mn 18%"}, {"frequency_cm-1": 101, "symmetry": "Eu", "allowed_in": "infrared", "gruneisen_parameter": 3.1, "slope_cm-1_per_GPa": 2.4, "kinetic_energy_and_motion": "Sr 91%"}, {"frequency_cm-1": 124, "symmetry": "Bg", "allowed_in": "Raman", "gruneisen_parameter": 2.1, "slope_cm-1_per_GPa": 2.0, "kinetic_energy_and_motion": "Sr 73%, O 18%"}, {"frequency_cm-1": 127, "symmetry": "Eg", "allowed_in": "Raman", "gruneisen_parameter": 1.6, "slope_cm-1_per_GPa": 1.6, "kinetic_energy_and_motion": "Sr 83%"}, {"frequency_cm-1": 129, "symmetry": "Bu", "allowed_in": "neither Raman nor infrared", "gruneisen_parameter": 1.6, "slope_cm-1_per_GPa": 1.5, "kinetic_energy_and_motion": "Sr 91%"}, {"frequency_cm-1": 143, "symmetry": "Eu", "allowed_in": "infrared", "gruneisen_parameter": 2.3, "slope_cm-1_per_GPa": 2.5, "kinetic_energy_and_motion": "Sr 74%"}, {"frequency_cm-1": 150, "symmetry": "Bg", "allowed_in": "Raman", "gruneisen_parameter": 1.4, "slope_cm-1_per_GPa": 1.6, "kinetic_energy_and_motion": "Sr 71%, Mn 22%"}, {"frequency_cm-1": 161, "symmetry": "Bg", "allowed_in": "Raman", "gruneisen_parameter": 2.3, "slope_cm-1_per_GPa": 2.8, "kinetic_energy_and_motion": "O 39%, Mn 38%, Sr 23%"}, {"frequency_cm-1": 165, "symmetry": "Ag", "allowed_in": "Raman", "gruneisen_parameter": 1.6, "slope_cm-1_per_GPa": 2.0, "kinetic_energy_and_motion": "Sr 80%"}, {"frequency_cm-1": 165, "symmetry": "Eu", "allowed_in": "infrared", "gruneisen_parameter": 2.0, "slope_cm-1_per_GPa": 2.5, "kinetic_energy_and_motion": "Sr 46%, O 30%, Mn 25%"}, {"frequency_cm-1": 175, "symmetry": "Eg", "allowed_in": "Raman", "gruneisen_parameter": 1.32, "slope_cm-1_per_GPa": 1.7, "kinetic_energy_and_motion": "Mn 58%, O 27%"}, {"frequency_cm-1": 187, "symmetry": "Au", "allowed_in": "infrared", "gruneisen_parameter": 1.98, "slope_cm-1_per_GPa": 2.8, "kinetic_energy_and_motion": "Sr 49%, Mn 34%, O 17%"}, {"frequency_cm-1": 192, "symmetry": "Bu", "allowed_in": "neither Raman nor infrared", "gruneisen_parameter": 1.09, "slope_cm-1_per_GPa": 1.6, "kinetic_energy_and_motion": "Mn 68%, O 25%"}, {"frequency_cm-1": 192, "symmetry": "Ag", "allowed_in": "Raman", "gruneisen_parameter": 2.89, "slope_cm-1_per_GPa": 4.2, "kinetic_energy_and_motion": "Mn 40%, O 33%, Sr 27%"}, {"frequency_cm-1": 199, "symmetry": "Eu", "allowed_in": "infrared", "gruneisen_parameter": 2.33, "slope_cm-1_per_GPa": 3.5, "kinetic_energy_and_motion": "O 58%, Sr 22%, Mn 20%"}, {"frequency_cm-1": 204, "symmetry": "Bg", "allowed_in": "Raman", "gruneisen_parameter": 2.6, "slope_cm-1_per_GPa": 4.0, "kinetic_energy_and_motion": "O 71%, Sr 24%"}, {"frequency_cm-1": 221, "symmetry": "Au", "allowed_in": "infrared", "gruneisen_parameter": 1.23, "slope_cm-1_per_GPa": 2.0, "kinetic_energy_and_motion": "Mn 73%, O 21%"}, {"frequency_cm-1": 225, "symmetry": "Ag", "allowed_in": "Raman", "gruneisen_parameter": 2.01, "slope_cm-1_per_GPa": 3.4, "kinetic_energy_and_motion": "O 55%, Mn 36%"}, {"frequency_cm-1": 233, "symmetry": "Ag", "allowed_in": "Raman", "gruneisen_parameter": 1.9, "slope_cm-1_per_GPa": 3.3, "kinetic_energy_and_motion": "O 77%, Mn 20%"}, {"frequency_cm-1": 245, "symmetry": "Eu", "allowed_in": "infrared", "gruneisen_parameter": 2.01, "slope_cm-1_per_GPa": 3.7, "kinetic_energy_and_motion": "O 71%, Mn 18%"}, {"frequency_cm-1": 251, "symmetry": "Bg", "allowed_in": "Raman", "gruneisen_parameter": 2.16, "slope_cm-1_per_GPa": 4.1, "kinetic_energy_and_motion": "O 49%, Mn 46%"}, {"frequency_cm-1": 273, "symmetry": "Eu", "allowed_in": "infrared", "gruneisen_parameter": 1.42, "slope_cm-1_per_GPa": 2.9, "kinetic_energy_and_motion": "Mn 56%, O 42%"}, {"frequency_cm-1": 289, "symmetry": "Au", "allowed_in": "infrared", "gruneisen_parameter": 3.32, "slope_cm-1_per_GPa": 7.3, "kinetic_energy_and_motion": "O 72%, Mn 27%; stretches Mn–O"}, {"frequency_cm-1": 296, "symmetry": "Ag", "allowed_in": "Raman", "gruneisen_parameter": 1.1, "slope_cm-1_per_GPa": 2.5, "kinetic_energy_and_motion": "O 74%, Mn 25%"}, {"frequency_cm-1": 310, "symmetry": "Bg", "allowed_in": "Raman", "gruneisen_parameter": 0.79, "slope_cm-1_per_GPa": 1.9, "kinetic_energy_and_motion": "O 72%, Mn 25%"}, {"frequency_cm-1": 310, "symmetry": "Eu", "allowed_in": "infrared", "gruneisen_parameter": 1.26, "slope_cm-1_per_GPa": 3.0, "kinetic_energy_and_motion": "O 71%, Mn 27%"}, {"frequency_cm-1": 324, "symmetry": "Bu", "allowed_in": "neither Raman nor infrared", "gruneisen_parameter": 1.14, "slope_cm-1_per_GPa": 2.8, "kinetic_energy_and_motion": "O 89%"}, {"frequency_cm-1": 330, "symmetry": "Eg", "allowed_in": "Raman", "gruneisen_parameter": 1.18, "slope_cm-1_per_GPa": 2.9, "kinetic_energy_and_motion": "O 97%"}, {"frequency_cm-1": 331, "symmetry": "Eu", "allowed_in": "infrared", "gruneisen_parameter": 1.26, "slope_cm-1_per_GPa": 3.1, "kinetic_energy_and_motion": "O 85%, Mn 15%"}, {"frequency_cm-1": 333, "symmetry": "Bu", "allowed_in": "neither Raman nor infrared", "gruneisen_parameter": 1.3, "slope_cm-1_per_GPa": 3.3, "kinetic_energy_and_motion": "O 92%"}, {"frequency_cm-1": 346, "symmetry": "Au", "allowed_in": "infrared", "gruneisen_parameter": 1.0, "slope_cm-1_per_GPa": 2.6, "kinetic_energy_and_motion": "O 77%, Mn 22%"}, {"frequency_cm-1": 348, "symmetry": "Eg", "allowed_in": "Raman", "gruneisen_parameter": 1.21, "slope_cm-1_per_GPa": 3.2, "kinetic_energy_and_motion": "O 81%, Mn 19%"}, {"frequency_cm-1": 359, "symmetry": "Ag", "allowed_in": "Raman", "gruneisen_parameter": 1.15, "slope_cm-1_per_GPa": 3.1, "kinetic_energy_and_motion": "O 85%"}, {"frequency_cm-1": 365, "symmetry": "Eu", "allowed_in": "infrared", "gruneisen_parameter": 1.02, "slope_cm-1_per_GPa": 2.8, "kinetic_energy_and_motion": "O 55%, Mn 41%"}, {"frequency_cm-1": 381, "symmetry": "Bg", "allowed_in": "Raman", "gruneisen_parameter": 0.96, "slope_cm-1_per_GPa": 2.8, "kinetic_energy_and_motion": "O 70%, Mn 30%"}, {"frequency_cm-1": 428, "symmetry": "Ag", "allowed_in": "Raman", "gruneisen_parameter": 0.86, "slope_cm-1_per_GPa": 2.8, "kinetic_energy_and_motion": "O 74%, Mn 24%"}, {"frequency_cm-1": 440, "symmetry": "Bg", "allowed_in": "Raman", "gruneisen_parameter": 0.76, "slope_cm-1_per_GPa": 2.5, "kinetic_energy_and_motion": "O 86%"}, {"frequency_cm-1": 455, "symmetry": "Eu", "allowed_in": "infrared", "gruneisen_parameter": 0.95, "slope_cm-1_per_GPa": 3.3, "kinetic_energy_and_motion": "O 65%, Mn 35%"}, {"frequency_cm-1": 485, "symmetry": "Au", "allowed_in": "infrared", "gruneisen_parameter": 1.8, "slope_cm-1_per_GPa": 6.6, "kinetic_energy_and_motion": "O 99%; stretches Mn–O"}, {"frequency_cm-1": 534, "symmetry": "Eu", "allowed_in": "infrared", "gruneisen_parameter": 1.92, "slope_cm-1_per_GPa": 7.7, "kinetic_energy_and_motion": "O 95%; stretches Mn–O"}, {"frequency_cm-1": 545, "symmetry": "Bu", "allowed_in": "neither Raman nor infrared", "gruneisen_parameter": 2.06, "slope_cm-1_per_GPa": 8.4, "kinetic_energy_and_motion": "O 88%; stretches Mn–O"}, {"frequency_cm-1": 546, "symmetry": "Eg", "allowed_in": "Raman", "gruneisen_parameter": 2.01, "slope_cm-1_per_GPa": 8.3, "kinetic_energy_and_motion": "O 88%; stretches Mn–O"}, {"frequency_cm-1": 554, "symmetry": "Bg", "allowed_in": "Raman", "gruneisen_parameter": 1.96, "slope_cm-1_per_GPa": 8.2, "kinetic_energy_and_motion": "O 93%; stretches Mn–O"}, {"frequency_cm-1": 556, "symmetry": "Au", "allowed_in": "infrared", "gruneisen_parameter": 1.93, "slope_cm-1_per_GPa": 8.1, "kinetic_energy_and_motion": "O 89%; stretches Mn–O"}, {"frequency_cm-1": 568, "symmetry": "Ag", "allowed_in": "Raman", "gruneisen_parameter": 1.33, "slope_cm-1_per_GPa": 5.7, "kinetic_energy_and_motion": "O 90%; stretches Mn–O"}, {"frequency_cm-1": 620, "symmetry": "Eu", "allowed_in": "infrared", "gruneisen_parameter": 1.36, "slope_cm-1_per_GPa": 6.4, "kinetic_energy_and_motion": "O 89%; stretches Mn–O"}, {"frequency_cm-1": 626, "symmetry": "Bg", "allowed_in": "Raman", "gruneisen_parameter": 1.46, "slope_cm-1_per_GPa": 6.9, "kinetic_energy_and_motion": "O 95%; stretches Mn–O"}, {"frequency_cm-1": 682, "symmetry": "Ag", "allowed_in": "Raman", "gruneisen_parameter": 1.68, "slope_cm-1_per_GPa": 8.6, "kinetic_energy_and_motion": "O 95%; stretches Mn–O"}], "bulk_modulus_GPa": 132, "percent_change_of_axes_for_1_percent_of_volume": {"a": 0.38, "c": 0.24}}, "ground_state": {"method": "r²SCAN+U", "program": "dft", "energy_above_hull_meV_per_atom": 4, "magnetic_order": "antiferromagnetic"}, "notes_on_the_results": {"notes": ["A separate calculation of its harmonic spectrum, by frozen waves, found no imaginary mode at its own wavevectors."]}, "run_times": {"this_property": ["r²SCAN+U relaxation in a fixed cell, 7 runs (46 atoms, 75 k-points, spin-polarised): from 57 s (2 steps) to 3.1 min (5 steps) on 16 vCPUs (AMD EPYC), summing to 14 min.", "r²SCAN+U finite-difference Γ-point phonons with their ground state, 3 runs (46 atoms, 45 k-points, spin-polarised): 26 to 29 min each on 16 vCPUs (AMD EPYC), summing to 83 min.", "Together these used 26 vCPU-hours."]}}